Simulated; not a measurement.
{"formula": "NpCl3", "space_group": "P6_3/m", "property": "refractive index and optical absorption", "method": {"name": "r²SCAN+rVV10 by independent particles, moved to HSE06's gap, without excitons, local fields, phonons or spin–orbit coupling", "program": "dft", "known_error": "We have no test on magnets, and in our tests on 54 other crystals with direct gaps over 1.2 eV, it missed the refractive index measured below the gap by 3% on average."}, "notes": ["Spin–orbit coupling, which is left out, splits a partly filled f shell, and may change the gap and this spectrum markedly.", "The onsets share the error of HSE06's gap. We have no test on such magnets, and in our tests on four magnetic dioxides of actinides HSE06 missed the measured gap by 0.3 eV on average.", "The remaining notes are on the crystal's structure and ground state.", "A partly filled 5f shell has several states in r²SCAN, and a calculation can end in one that is up to 0.1 eV per atom above the lowest, with another gap and another ranking of the magnetic orders.", "The ground state's moments on neptunium are the spins alone, without the orbital moments that spin–orbit coupling brings. The real moments on neptunium, and their order, may be quite different, or they may vanish.", "r²SCAN puts the filled 5f levels of neptunium too high and the empty ones too low, so the real gap may be much wider than r²SCAN's, as it was by 1.5 to 2 eV in our tests of three dioxides.", "With spin–orbit coupling a gap in r²SCAN+rVV10 is usually too narrow, so it needn't be nearer the real one than the gap without.", "r²SCAN+rVV10 can choose the wrong magnetic order, or give one to a crystal that really has none."], "caution": "The crystal's structure or ground state is in some doubt; see the notes after the results.", "structure": {"cell": {"a": 7.391, "c": 4.268}, "sites": [["Np", "2c", "1/3", "2/3", 0.25], ["Cl", "6h", 0.386, 0.0849, 0.25]], "relaxed_in": "r²SCAN+rVV10", "starting_structure": "a measured one from the Crystallography Open Database"}, "values": {"refractive_index_at_long_wavelengths": 1.92, "electronic_permittivity": 3.69, "refractive_index_at_589_nm": 1.96, "refractive_index_at_589_nm_by_polarisation": {"across c": 1.94, "along c": 1.99}, "birefringence_at_long_wavelengths": 0.045, "birefringence_at_589_nm": 0.049, "abbe_number": 36, "onset_of_direct_absorption_at_1_per_μm_eV": 3.77, "onset_above_band_gap_eV": 0.03, "onset_of_direct_absorption_at_10_per_μm_eV": 5.51, "direct_absorption_at_589_nm_per_μm": 0, "efficiency_of_an_ideal_solar_cell_0.5_μm_thick_by_direct_absorption_percent": 0.3}, "ground_state": {"method": "r²SCAN+rVV10", "program": "dft", "energy_above_hull_meV_per_atom": 0, "magnetic_order": "antiferromagnetic"}, "notes_on_the_results": {"notes": ["Every transition is moved up by 1.81 eV, which makes the least direct gap 3.77 eV, as in HSE06. The band gap in HSE06 is 3.74 eV, and without phonons nothing is absorbed between the two.", "The transition across r²SCAN+rVV10's least direct gap is forbidden or nearly so: its Kane energy 2|p|²/m is under 0.01 eV. No transition at that point up to 3.0 eV higher has a mean Kane energy of 1 eV.", "The polarisations' onsets lie close together: their spread, from where one reaches 1 per μm to where all do, is 0.04 eV.", "Up to 11 eV, the mean ε₂, smoothed, has peaks of 0.42 at 3.9 eV, 0.43 at 4.8 eV, 2.1 at 6.9 eV and 6.7 at 10.0 eV.", "In a magnet one shift for all transitions is crude, and those within an ion's own shell, which colour many such crystals, are missing. Its magnetic order, with its orbitals, has less symmetry than the given structure, and so adds to any difference between polarisations. Domains, or warmth, would average that part out. With Np, spin–orbit coupling could lower the edge by as much as 1.2 eV. If p, d or f levels of Np form a band edge, spin–orbit coupling mixes them, which can brighten a weak or forbidden transition, though not one that parity forbids. r²SCAN+rVV10 misplaces the f levels of Np, so the transitions from or to them are unreliable.", "The remaining notes are on the crystal's structure and ground state.", "In its magnetic order, a distortion shifts atoms by up to 0.03 Å, which is averaged out in the structure that is given."]}, "run_times": {"this_property": ["HSE06 single point with band energies, 2 runs (16 atoms, 18 k-points, bands at 3 k-points, spin-polarised): 4.1 to 4.2 min each on 16 vCPUs (AMD EPYC).", "PBEsol+U single point, 3 runs (16 atoms, 9 k-points, spin-polarised): 7 to 25 s each on 4 vCPUs (AMD EPYC), summing to 51 s.", "PBEsol+U search for the lowest filling of the orbitals (16 atoms, 9 k-points, spin-polarised, light settings): 53 s on 4 vCPUs (AMD EPYC).", "r²SCAN+rVV10 single point with independent-particle optics, 2 runs (16 atoms, 5×5×5 k-mesh, spin-polarised): 67 s (1 k-point for the optics, 77 empty bands) and 11 min (122 empty bands) on 16 vCPUs.", "Together these used 5.6 vCPU-hours."]}}